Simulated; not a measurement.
{"material": "amorphous Bi₆₁Zr₃₁Ba₈ oxide", "nominal_atomic_percent": {"Ba": 3.06, "Bi": 23.33, "O": 61.76, "Zr": 11.85}, "how_its_cells_were_made": "The learned potential PET-MAD-S 1.6 cooled 6 melts of about 101 atoms (starting temperature 4000 to 4400 K) at 87 to 96 K/ps, with its pressure corrected to DFT's, to 45% of their starting temperature, and then to 300 K in a few ps. VASP, in r²SCAN+rVV10 without spin, then relaxed each glass's atoms and volume at 0 K. Springs kept the hot anions from pairing. So fast a quench leaves more disorder than a real glass has, and the composition may really crystallise or unmix.", "cell": "Number 6 of 6. One cell's values scatter about the glass's.", "atoms_in_the_cell": {"Ba": 3, "Bi": 24, "O": 63, "Zr": 12}, "structure": {"method": "A learned potential's quench, last relaxed in r²SCAN+rVV10 by our DFT code.", "cubic_cell_side_angstrom": 11.998, "positions_angstrom": {"Ba": [[10.78, 1.97, 6.65], [6.58, 7.66, 4.29], [7.63, 2.52, 9.29]], "Bi": [[7.89, 11.5, 4.02], [1.98, 6.04, 11.23], [10.58, 8.21, 3.95], [0.82, 11.75, 9.11], [4.3, 4.09, 3.69], [9.89, 6.14, 6.93], [7.93, 5.1, 2.24], [9.53, 6.21, 10.37], [8.92, 9.39, 6.78], [11.5, 2.57, 10.5], [2.58, 8.73, 4.02], [0.81, 5.63, 4.44], [6.87, 3.81, 6.04], [2.75, 10.37, 0.81], [6.0, 11.15, 1.3], [11.81, 8.91, 10.83], [5.07, 7.61, 0.38], [7.01, 9.26, 9.65], [8.97, 2.23, 0.78], [0.9, 8.05, 7.6], [4.31, 0.26, 10.05], [10.91, 11.32, 1.63], [0.71, 11.17, 5.16], [0.54, 2.81, 2.83]], "O": [[11.79, 6.22, 8.39], [7.51, 4.92, 7.79], [2.07, 0.8, 5.47], [9.72, 8.0, 11.51], [5.9, 5.44, 1.78], [10.74, 0.93, 11.96], [8.02, 1.04, 11.4], [0.3, 10.17, 0.34], [2.08, 4.47, 9.72], [6.91, 9.28, 11.8], [4.3, 2.23, 4.91], [9.41, 10.66, 0.24], [6.92, 9.89, 6.19], [3.48, 8.66, 7.71], [11.56, 3.49, 8.46], [10.23, 1.25, 9.29], [2.27, 7.21, 9.54], [1.63, 9.9, 9.69], [0.03, 11.47, 7.16], [5.92, 7.41, 7.44], [4.35, 3.07, 1.6], [9.74, 9.99, 4.89], [9.75, 3.53, 11.11], [4.12, 10.38, 11.12], [11.55, 4.75, 3.04], [4.45, 5.35, 8.08], [8.63, 7.55, 5.83], [4.43, 8.63, 5.33], [10.14, 9.35, 2.21], [2.48, 0.49, 11.25], [9.19, 7.3, 8.56], [5.73, 4.32, 10.04], [7.91, 11.16, 9.4], [4.48, 11.71, 5.88], [0.45, 9.06, 3.58], [7.49, 6.34, 10.6], [11.27, 7.66, 6.15], [2.98, 8.18, 11.9], [7.17, 3.45, 0.42], [2.98, 0.16, 8.37], [9.05, 0.43, 2.56], [4.96, 2.16, 8.17], [2.0, 6.41, 6.76], [5.21, 10.22, 8.83], [7.42, 9.94, 2.6], [1.17, 2.97, 0.85], [8.36, 2.5, 6.47], [5.84, 0.07, 3.31], [3.93, 5.63, 11.84], [2.57, 3.14, 7.52], [4.0, 2.72, 11.05], [1.81, 9.51, 5.85], [0.22, 4.31, 5.93], [8.15, 7.21, 2.1], [3.99, 0.2, 1.5], [7.52, 4.99, 4.34], [2.15, 4.17, 3.6], [2.36, 1.53, 2.76], [10.93, 10.44, 9.74], [2.71, 10.76, 3.61], [4.35, 5.92, 4.98], [5.17, 7.67, 10.15], [4.67, 9.51, 1.73]], "Zr": [[4.96, 9.99, 6.73], [9.45, 11.77, 10.5], [3.51, 1.48, 6.74], [2.9, 1.88, 0.72], [3.49, 8.87, 9.73], [3.82, 0.46, 3.76], [8.59, 8.87, 1.03], [6.27, 6.06, 8.95], [1.03, 4.65, 7.85], [4.08, 6.85, 6.71], [3.94, 3.66, 9.14], [5.34, 4.09, 0.16]]}}, "density": {"method": "The volume that VASP's r²SCAN+rVV10 gave after the learned potential's quench.", "known_error": "It was 4% from the measured density (root mean square) in 45 oxide glasses and dense films.", "g_per_cm3": 7.24}, "thermal_conductivity": {"method": "Calculated by the harmonic theory of Allen and Feldman, in r²SCAN+rVV10 without spin, by our plane-wave PAW DFT code. That relaxed the cell's atoms again at its volume, to 0.003 eV/Å, and found its force constants by perturbation theory, at 500 eV and Γ. They were interpolated to 4×4×4 wavevectors, with the long-ranged forces of the Born charges. A mode's diffusivity sums its couplings to the others by the heat flux, and we gave that sum's delta function a Gaussian's standard deviation of 0.82 meV, which is four spacings of the lower half of the modes. The modes have Bose–Einstein statistics, and the structure is frozen at every temperature. Anharmonicity, the long free paths of sound waves, any electrons' heat and a film's interfaces are left out.", "known_error": "It usually reads low, and it failed its check on films. For about 55 bulk oxide glasses at room temperature, it gave a median 0.8 of the measured value, and 0.65 to 1.1 for eight in ten. About a quarter of those were measured as diffusivities, which we multiplied by our own heat capacities. For 19 oxide and nitride films the median was 0.8 too, but that range was 0.5 to 1.6, and it predicted the changes between one laboratory's films no better than assuming none. In–Zn and In–Ga–Zn oxides read 0.45 to 0.75, and no oxide of Hf or Zr could be checked. Other temperatures are nearly unchecked, and the cold values can be much lower still, as Si₃N₄'s was at 100 K.", "at_300_k_w_per_m_k": 0.501, "along_x_y_and_z_at_300_k_w_per_m_k": [0.478, 0.508, 0.517], "by_temperature_w_per_m_k": {"100 K": 0.265, "150 K": 0.354, "200 K": 0.421, "250 K": 0.468, "300 K": 0.501, "400 K": 0.542, "500 K": 0.564, "600 K": 0.577}}, "dielectric_response": {"method": "Perturbation theory in r²SCAN+rVV10 by our DFT code, on a shifted 2×2×2 mesh, with the ions' part from the harmonic modes at Γ. One soft mode can dominate that part in a cell.", "known_error": "These weren't themselves checked against measurements. In 356 oxide cells both constants were a median 2% above those of a method in VASP, whose static constant erred by about 25% against measured oxides. That one was 1.6 to 1.8 times too high for five of nine films with much La or Zr, and only 0.4 to 0.6 of the four highest measured constants, those of Nb₂O₅, SrTa₂O₆, LaLuO₃ and a bismuth borate.", "electronic_dielectric_constant": 4.78, "static_dielectric_constant": 22.8, "mean_born_charges_e": {"Ba": 2.87, "Bi": 3.77, "O": -2.57, "Zr": 5.23}}, "run_times": ["r²SCAN+rVV10 relaxation, perturbation theory with a field and Allen–Feldman sums in our DFT code (102 atoms): 846 s on 16 vCPUs (AMD EPYC)."]}